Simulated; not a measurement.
{"formula": "Ac3ScP2N6", "space_group": "P-3m1", "property": "refractive index and optical absorption", "method": {"name": "r²SCAN by independent particles, moved to HSE06's gap, without excitons, local fields, phonons or spin–orbit coupling", "program": "dft", "known_error": "In our tests on 54 crystals with direct gaps over 1.2 eV, it missed the refractive index measured below the gap by 3% on average, while Abbe numbers were about a quarter too high, and absorption near the edge was often only half the measured."}, "notes": ["The onsets share the error of HSE06's gap. In our tests on 150 semiconductors to which it gave 1 to 4 eV, HSE06 missed the measured gap by 0.3 eV on average, and was up to about 1 eV too narrow in ionic ones.", "Coordinates of k are in the reciprocal axes of the conventional cell.", "The remaining notes are on the crystal's structure and ground state.", "The gap in r²SCAN is typically 20 to 30% too narrow, by our tests."], "caution": "Some of these results are doubtful; see the notes after them.", "structure": {"cell": {"a": 5.697, "c": 6.718}, "sites": [["Sc", "1a", 0, 0, 0], ["Ac", "1b", 0, 0, 0.5], ["Ac", "2d", "1/3", "2/3", 0.1568], ["P", "2d", "1/3", "2/3", 0.699], ["N", "6i", 0.1776, 0.8224, 0.8015]], "relaxed_in": "r²SCAN", "starting_structure": "a calculated one from the Alexandria database"}, "values": {"refractive_index_at_long_wavelengths": 2.64, "electronic_permittivity": 6.95, "refractive_index_at_589_nm": 2.97, "refractive_index_at_589_nm_by_polarisation": {"across c": 2.98, "along c": 2.95}, "birefringence_at_long_wavelengths": 0.038, "birefringence_at_589_nm": 0.024, "abbe_number": null, "onset_of_direct_absorption_at_1_per_μm_eV": 2.1, "onset_above_band_gap_eV": 0.22, "onset_of_direct_absorption_at_10_per_μm_eV": 2.91, "direct_absorption_at_589_nm_per_μm": 1.0, "efficiency_of_an_ideal_solar_cell_0.5_μm_thick_by_direct_absorption_percent": 18.0}, "ground_state": {"method": "r²SCAN", "program": "dft", "energy_above_hull_meV_per_atom": 0, "magnetic_order": "none"}, "notes_on_the_results": {"notes": ["Every transition is moved up by 0.53 eV, which makes the least direct gap 2.06 eV, as in HSE06. The band gap in HSE06 is 1.89 eV, and without phonons nothing is absorbed between the two.", "The transition across r²SCAN's least direct gap, at a point near k = (0, 0.03, 0.44), is weak: its Kane energy 2|p|²/m is 0.06 eV, as a mean over polarisations (0.09 across c and 0.01 along c). That is summed over the 2 transitions within about 0.03 eV of the lowest. The first transition at that point whose mean Kane energy is 1 eV or more lies 1.16 eV higher.", "The polarisations' onsets lie close together: their spread, from where one reaches 1 per μm to where all do, is 0.06 eV.", "Up to 9 eV, the mean ε₂, smoothed by 0.1 eV, has peaks of 4.1 at 3.1 eV, 7.3 at 5.5 eV and 6.6 at 7.5 eV.", "Light of 589 nm lies above the direct gap, so the index there is the real part of a complex one, which we haven't tested and which can change fast with the wavelength. The mean index rises by 0.1443 from 656 to 486 nm, for an Abbe number of 13.7, which doesn't count, since the crystal absorbs at or near those wavelengths.", "Sunlight (AM1.5G) offers 17.3 mA/cm² above the band gap of 1.89 eV, of which a film 500 nm thick on a mirror, with no reflection at its front, absorbs 12.3 by direct transitions. With only the radiative loss of a perfect absorber with that gap, a film's efficiency would be 18.0%."]}, "run_times": {"this_property": ["HSE06 single point with band energies (12 atoms, 100 k-points, bands at 7 k-points): 69 s on 16 vCPUs (Intel Xeon).", "r²SCAN single point with independent-particle optics, 2 runs (12 atoms, 5×5×5 k-mesh): 25 s (1 k-point for the optics, 60 empty bands) and 16 min (81 empty bands, k·p interpolation between the k-points) on 4 vCPUs (Intel Xeon).", "Together these used 83 vCPU-minutes."]}}